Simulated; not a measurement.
{"formula": "K3CrPu3S8", "space_group": "R-3m", "property": "electric field gradients and quadrupole couplings", "method": {"name": "r²SCAN+rVV10", "program": "dft", "known_error": "In our tests on 74 crystals, none a known magnet or with a U, 83 quadrupole couplings lay typically 10% from the measured ones, but small ones can be far off, and in four salts with nearly degenerate d orbitals Fe's Mössbauer splittings were mostly 1.6 to 3 times too large."}, "notes": ["The gradients are for atoms at rest. Vzz is the tensor's principal value of largest size. A coupling is the size of eQVzz/h, for the isotope's tabulated quadrupole moment Q (Stone, IAEA, INDC(NDS)-0833, 2021). A site's number counts its element's sites in the structure's order.", "Spin–orbit coupling is left out, which can move the gradients at and beside Pu. In our tests it moved some heavy elements' by next to nothing, and Bi's in Bi₂Se₃ by over half.", "The gradients are those of the magnetic state, whose order, uneven filling of the orbitals or slight distortion can give a site a gradient or an asymmetry that the structure's symmetry forbids. Where it makes a site's atoms differ, the largest is given. An NQR line leaves out the hyperfine field of that order, which would split it.", "The remaining notes are on the crystal's structure and ground state.", "A partly filled 5f shell has several states in r²SCAN, and a calculation can end in one that is up to 0.1 eV per atom above the lowest, with another gap and another ranking of the magnetic orders.", "Without a U, r²SCAN+rVV10 can turn an insulating sulfide or selenide with moments into a metal, as r²SCAN did GaV₄S₈ in our tests, though most such metals had no gap in HSE06 either.", "r²SCAN+rVV10 can give a metal moments that are too large, or that the real one lacks, and can choose the wrong order."], "caution": "Some of these results are doubtful; see the notes after them.", "values": {"sites": {"K": {"Vzz_1e21_V_per_m2": -2.19, "asymmetry": 0.07, "Vzz_axis": "along c", "isotope": "39K", "quadrupole_coupling_size_MHz": 3.19, "highest_NQR_line_MHz": 1.6}, "Cr": {"Vzz_1e21_V_per_m2": -0.5, "asymmetry": 0.0, "isotope": "53Cr", "quadrupole_coupling_size_MHz": 1.8, "highest_NQR_line_MHz": 0.901}, "Pu": {"Vzz_1e21_V_per_m2": null}, "S1": {"Vzz_1e21_V_per_m2": 0.34, "asymmetry": 0.0, "isotope": "33S", "quadrupole_coupling_size_MHz": 0.577, "highest_NQR_line_MHz": 0.288}, "S2": {"Vzz_1e21_V_per_m2": 4.73, "asymmetry": 0.1, "isotope": "33S", "quadrupole_coupling_size_MHz": 7.94, "highest_NQR_line_MHz": 3.98}}}, "structure": {"cell": {"a": 7.923, "c": 22.052}, "sites": [["K", "9d", 0.5, 0, 0.5], ["Cr", "3a", 0, 0, 0], ["Pu", "9e", 0.5, 0, 0], ["S", "6c", 0, 0, 0.2637], ["S", "18h", 0.1526, 0.8474, 0.0621]], "relaxed_in": "r²SCAN+rVV10", "starting_structure": "a calculated one from the Alexandria database"}, "ground_state": {"method": "r²SCAN+rVV10", "program": "dft", "energy_above_hull_meV_per_atom": 38, "magnetic_order": "ferromagnetic", "kind_of_order_is_decided_in_this_method": false}, "notes_on_the_results": {"notes": ["In 10²¹ V/m², Vzz comes out as +24.0 (asymmetry 0.03) at Pu. That isn't given as a value, since the f shell may be partly filled, and this calculation can't be relied on for which of its orbitals are filled.", "Among the atoms of K, Vzz lies along 3 different directions.", "At Cr, S1 and S2, a coarser mesh of k-points may change the gradient by up to a quarter, or by 0.04 × 10²¹ V/m² where it is small.", "The remaining notes are on the crystal's structure and ground state.", "The ground state's moments on plutonium are the spins alone, without the orbital moments that spin–orbit coupling brings. The real moments on plutonium, and their order, may be quite different, or they may vanish.", "The magnetic order is undecided, since the lowest states are too close to rank with confidence.", "The Cr ions lie on a symmetry axis and, by a rough count from the net moment, may have their d level partly filled, and no run started from a Jahn–Teller distortion that alternates from ion to ion. So r²SCAN+rVV10 could have missed a gap that needs such a distortion, or an order of the orbitals or charges.", "The ground state's Fermi level lies about 0.3 eV above a gap of about 0.3 eV, with 2 electrons between them for every 15 atoms, and less than 0.1 eV below a gap of about 0.4 eV, with 1 hole between them for every 15 atoms. r²SCAN puts the filled 5f levels of plutonium too high and the empty ones too low, which can close a gap, and then makes its magnetic order unreliable."]}, "run_times": {"this_property": ["r²SCAN+rVV10 single point with electric field gradients, 2 runs (15 atoms, spin-polarised): 84 s (245 k-points) and 2.6 min (448 k-points) on 16 vCPUs (Intel Xeon)."]}}